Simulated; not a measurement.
{"formula": "In2TiCl5", "space_group": "Cm", "property": "electric field gradients and quadrupole couplings", "method": {"name": "r²SCAN+U+rVV10 (U = 1.4 eV on Ti)", "program": "dft", "known_error": "In our tests on 74 crystals, none a known magnet or with a U, 83 quadrupole couplings lay typically 10% from the measured ones, but small ones can be far off, and in four salts with nearly degenerate d orbitals Fe's Mössbauer splittings were mostly 1.6 to 3 times too large."}, "notes": ["The gradients are for atoms at rest. Vzz is the tensor's principal value of largest size. A coupling is the size of eQVzz/h, for the isotope's tabulated quadrupole moment Q (Stone, IAEA, INDC(NDS)-0833, 2021). A site's number counts its element's sites in the structure's order.", "Spin–orbit coupling is left out, which can move the gradients at and beside In. In our tests it moved some heavy elements' by next to nothing, and Bi's in Bi₂Se₃ by over half.", "The gradients are those of the magnetic state, whose order, uneven filling of the orbitals or slight distortion can give a site a gradient or an asymmetry that the structure's symmetry forbids. Where it makes a site's atoms differ, the largest is given. An NQR line leaves out the hyperfine field of that order, which would split it.", "The remaining notes are on the crystal's structure and ground state.", "In our tests on five chlorides and bromides, the gap in r²SCAN with a U was up to 1.5 eV too narrow.", "r²SCAN+U+rVV10 can choose the wrong magnetic order, or give one to a crystal that really has none.", "A U can give moments to a compound with one d electron that really has none, as it does the metal SrVO₃, and VO₂, whose ions really pair."], "caution": "Some of these results are doubtful; see the notes after them.", "values": {"sites": {"In": {"Vzz_1e21_V_per_m2": -3.94, "asymmetry": 0.84, "isotope": "115In", "quadrupole_coupling_size_MHz": 73.6, "highest_NQR_line_MHz": 11.5}, "Ti": {"Vzz_1e21_V_per_m2": 5.2, "asymmetry": 0.78, "isotope": "49Ti", "quadrupole_coupling_size_MHz": 31.1, "highest_NQR_line_MHz": 6.22}, "Cl1": {"Vzz_1e21_V_per_m2": 4.81, "asymmetry": 0.76, "Vzz_axis": "towards a neighbouring Ti", "isotope": "35Cl", "quadrupole_coupling_size_MHz": 9.51, "highest_NQR_line_MHz": 5.2}, "Cl2": {"Vzz_1e21_V_per_m2": 3.95, "asymmetry": 0.1, "Vzz_axis": "towards a neighbouring Ti", "isotope": "35Cl", "quadrupole_coupling_size_MHz": 7.81, "highest_NQR_line_MHz": 3.91}, "Cl3": {"Vzz_1e21_V_per_m2": 4.4, "asymmetry": 0.32, "Vzz_axis": "towards a neighbouring Ti", "isotope": "35Cl", "quadrupole_coupling_size_MHz": 8.69, "highest_NQR_line_MHz": 4.42}, "Cl4": {"Vzz_1e21_V_per_m2": 3.75, "asymmetry": 0.62, "Vzz_axis": "at 14° to its shortest bond (to Ti)", "isotope": "35Cl", "quadrupole_coupling_size_MHz": 7.4, "highest_NQR_line_MHz": 3.93}}}, "structure": {"cell": {"a": 8.82, "b": 10.769, "c": 6.501, "beta": 127.11}, "sites": [["In", "4b", 0, 0.2254, 0], ["Ti", "2a", 0.456, 0, 0.4199], ["Cl", "2a", 0.1673, 0, 0.357], ["Cl", "2a", 0.3817, 0, 0.0117], ["Cl", "2a", 0.7109, 0, 0.8548], ["Cl", "4b", 0.4606, 0.2283, 0.4117]], "relaxed_in": "r²SCAN+U+rVV10 (U = 1.4 eV on Ti)", "starting_structure": "a calculated one from the Alexandria database"}, "ground_state": {"method": "r²SCAN+U+rVV10", "program": "dft", "energy_above_hull_meV_per_atom": 70, "magnetic_order": "ferromagnetic", "kind_of_order_is_decided_in_this_method": false}, "notes_on_the_results": {"notes": ["By Löwdin's projections, Cl1's p orbital along the axis of Vzz holds 1.74 electrons, and the two across it 1.84 each on average; Cl2's p orbital along the axis of Vzz holds 1.75 electrons, and the two across it 1.84 each on average; Cl3's p orbital along the axis of Vzz holds 1.75 electrons, and the two across it 1.84 each on average. These counts move charge from anions to cations, so they compare only between sites with like neighbours, and to about 0.03 electron. In our tests an imbalance of under 0.2 electron followed the gradient poorly.", "Where the asymmetry is near 1, Vzz's sign and axis say little.", "The remaining notes are on the crystal's structure and ground state.", "The crystal's relaxation moved far from the starting structure.", "The magnetic order is undecided, since the lowest states are too close to rank with confidence.", "The gap depends on the order: in r²SCAN+U+rVV10 and on the same k-points, another state, with opposed spins and no net moment, has a gap that is 0.17 eV wider.", "The electrons with a U may settle in several states, and this is the lowest that a search found in this cell."]}, "run_times": {"this_property": ["r²SCAN+U+rVV10 single point with electric field gradients (8 atoms, 192 k-points, spin-polarised): 47 s on 16 vCPUs (Intel Xeon).", "r²SCAN+U+rVV10 single point (8 atoms, 192 k-points, spin-polarised): 17 s on 16 vCPUs (AMD EPYC).", "Together these used 17 vCPU-minutes."]}}